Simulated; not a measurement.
{"formula": "Eu2(CN2)F2", "space_group": "P-3m1", "property": "refractive index and optical absorption", "method": {"name": "r²SCAN by independent particles, moved to HSE06's gap, without excitons, local fields, phonons or spin–orbit coupling", "program": "dft", "known_error": "We have no test on magnets, and in our tests on 54 other crystals with direct gaps over 1.2 eV, it missed the refractive index measured below the gap by 3% on average."}, "notes": ["The onsets share the error of HSE06's gap. In our tests on three rock-salt chalcogenides of divalent europium, HSE06's gap was 1 to 1.5 eV narrower than the measured one, and we have no test on its other compounds.", "The remaining notes are on the crystal's structure and ground state.", "r²SCAN can make the volume of a compound of divalent Eu 5% too small.", "r²SCAN puts europium's filled 4f states too high, so the real gap may be much wider than r²SCAN's.", "r²SCAN can choose the wrong magnetic order, or give one to a crystal that really has none."], "caution": "Some of these results are doubtful; see the notes after them.", "values": {"refractive_index_at_long_wavelengths": 1.89, "electronic_permittivity": 3.56, "refractive_index_at_589_nm": 2.04, "refractive_index_at_589_nm_by_polarisation": {"across c": 1.95, "along c": 2.21}, "birefringence_at_long_wavelengths": 0.243, "birefringence_at_589_nm": 0.261, "abbe_number": null, "onset_of_direct_absorption_at_1_per_μm_eV": 2.32, "onset_above_band_gap_eV": 0.14, "onset_of_direct_absorption_at_10_per_μm_eV": 3.12, "direct_absorption_at_589_nm_per_μm": 0, "efficiency_of_an_ideal_solar_cell_0.5_μm_thick_by_direct_absorption_percent": 15.2}, "structure": {"cell": {"a": 4.012, "c": 8.296}, "sites": [["Eu", "2d", "1/3", "2/3", 0.2945], ["C", "1a", 0, 0, 0], ["N", "2c", 0, 0, 0.1486], ["F", "2d", "1/3", "2/3", 0.5948]], "relaxed_in": "r²SCAN", "starting_structure": "a calculated one, made by putting other elements into a structure from the Materials Project or the Crystallography Open Database and relaxing it with the learned potential PET-OMat"}, "ground_state": {"method": "r²SCAN", "program": "dft", "energy_above_hull_meV_per_atom": 13, "magnetic_order": "ferromagnetic", "kind_of_order_is_decided_in_this_method": false}, "notes_on_the_results": {"notes": ["Every transition is moved up by 1.84 eV, which makes the least direct gap 2.18 eV, as in HSE06. That is also its band gap.", "The transition across r²SCAN's least direct gap, at Γ, is forbidden or nearly so: its Kane energy 2|p|²/m is under 0.01 eV. No transition at that point up to 3.0 eV higher has a mean Kane energy of 1 eV.", "The polarisations' onsets lie close together: their spread, from where one reaches 1 per μm to where all do, is 0.05 eV.", "Up to 9 eV, the mean ε₂, smoothed by 0.1 eV, has 5 peaks, of which the lowest in energy and the most prominent are 0.80 at 2.5 eV, 3.2 at 3.4 eV, 1.8 at 4.1 eV and 5.2 at 8.6 eV.", "The mean index rises by 0.0748 from 656 to 486 nm, for an Abbe number of 14.0, which doesn't count, since the crystal absorbs at or near those wavelengths.", "Sunlight (AM1.5G) offers 11.0 mA/cm² above the band gap of 2.18 eV, of which a film 500 nm thick on a mirror, with no reflection at its front, absorbs 8.8. With only the radiative loss of a perfect absorber with that gap, a film's efficiency would be 15.2%. That is as uncertain as the absorption near the edge.", "The shift exceeds the gap that it corrects, so the strength of the absorption near the edge is uncertain. Where that absorption is strong, the index is uncertain too, even at long wavelengths. In a magnet one shift for all transitions is crude, and those within an ion's own shell, which colour many such crystals, are missing. Local fields, which are strong in a molecule or a molecular ion, would lower the index most along its bonds, and can halve the birefringence. r²SCAN misplaces the f levels of Eu, so the transitions from or to them are unreliable.", "The remaining notes are on the crystal's structure and ground state.", "The magnetic order is undecided, since the lowest states are too close to rank with confidence."]}, "run_times": {"this_property": ["HSE06 single point with band energies (7 atoms, 75 k-points, bands at 6 k-points, spin-polarised): 39 s on 16 vCPUs (Intel Xeon).", "r²SCAN single point with independent-particle optics (7 atoms, 450 k-points, 87 bands, k·p interpolation between the k-points, spin-polarised): 65 s on 4 vCPUs (Intel Xeon).", "r²SCAN single point with independent-particle optics (7 atoms, 450 k-points, 1 k-point for the optics, 33 empty bands, spin-polarised): 1.7 min on 4 vCPUs (Intel Xeon).", "Together these used 22 vCPU-minutes."]}}